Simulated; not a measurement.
{"formula": "CaSiO3", "space_group": "C2/c", "property": "point defect", "of": {"defect": "F on O's site", "site": ["O", "8f", 0.2293, 0.3989, 0.3876]}, "method": {"name": "r²SCAN supercell at one k-point, searched from several starting structures in PBEsol, corrected for its size, and set against HSE06's band edges", "program": "VASP 6.6.1, with our DFT code for the band edges and the permittivity, and pydefect 0.10.1 for the correction", "known_error": "Twenty donors' levels were 0.15 eV from measured ones on average, but the seven deeper than 0.1 eV were 0.4 off and the worst 1.4; formation energies were 0.5 eV off for Schottky and Frenkel pairs, nearly all in halides, and a like calculation of neutral oxygen vacancies was 0.8 eV off."}, "notes": ["The remaining notes are on the crystal's structure and ground state.", "A real form can lie above another if it is made at high pressure or temperature. DFT can also misrank two forms, as r²SCAN puts rutile above anatase, and hcp Co above bcc.", "The gap in r²SCAN is typically 20 to 30% too narrow, by our tests."], "caution": "Some of these results are doubtful; see the notes after them.", "values": {"host_band_gap_eV": 6.54, "stable_charges": [1, -1], "transition_levels": [{"charges": "+1/-1", "above_valence_band_eV": 4.97, "below_conduction_band_eV": 1.57}], "formation_energy_with_fermi_level_at_valence_band_top_eV": {"+1": -3.15, "0": 2.3, "-1": 6.79}, "formation_energy_with_fermi_level_in_mid_gap_eV": 0.12, "growth_for_these_energies": {"favours_the_defect": "most", "chemical_potentials_from_elements_at_0_K_eV": {"F": -5.05, "O": -4.53}, "in_equilibrium_with": ["elemental Si", "solid SiO₂ from the Materials Project", "solid Ca₄Si₂O₇F₂ from the Materials Project"]}, "capture_of_a_carrier": {"charge_before": -1, "captures": "hole", "zero_phonon_line_eV": 4.49, "relaxation_energy_eV": 2.14, "mean_phonon_energy_meV": 61, "huang_rhys_factor": 35.1, "classical_barrier_to_nonradiative_capture_eV": 0.64, "emission_peak_if_radiative_eV": 2.35, "emission_width_at_300_K_eV": 0.93}}, "structure": {"cell": {"a": 11.806, "b": 6.846, "c": 10.513, "beta": 111.26}, "sites": [["Ca", "4c", 0.25, 0.25, 0], ["Ca", "8f", 0.0869, 0.2407, 0.499], ["Si", "4e", 0, 0.8407, 0.25], ["Si", "8f", 0.1281, 0.4528, 0.2447], ["O", "4e", 0, 0.3581, 0.25], ["O", "8f", 0.0499, 0.0558, 0.8948], ["O", "8f", 0.1116, 0.3061, 0.7477], ["O", "8f", 0.1277, 0.4043, 0.096], ["O", "8f", 0.2293, 0.3989, 0.3876]], "relaxed_in": "r²SCAN", "starting_structure": "a measured one from the Crystallography Open Database"}, "ground_state": {"method": "r²SCAN", "program": "our DFT code", "energy_above_hull_meV_per_atom": 17, "magnetic_order": "none"}, "notes_on_the_results": {"notes": ["Charges from +1 to −1 were calculated, in a supercell of 90 atoms whose images lie 10.5 Å apart. There, at one mean-value k-point, away from Γ, VASP relaxed 13 defect structures with PBEsol, and then, with r²SCAN, the best at each charge that the defect held. A relaxation stops, often at its first step in the second functional, once it is predicted to gain under 4 meV more in the first or 8 meV in the second, and that gain is counted. One that runs out of steps may have up to 50 meV left. The size correction (after Kumagai and Oba) uses a static permittivity of 7.6 to 10.4 by axis. Of three sites it is on the one that is lowest at a charge of +1, by 0.04 and 1.49 eV in PBEsol. Its other charges were started only there, and on another site its levels may differ. Of the five sites that O has, only three were calculated.", "Aligned by the mean electrostatic potential, HSE06's valence-band top lies 0.79 eV below r²SCAN's, and its conduction-band bottom 0.30 eV above r²SCAN's, whose gap is 5.45 eV with the supercell's settings. Unless it is said below, a deep level stays put while those edges move, so its depth changes by that edge's shift.", "The level (+1/−1) takes more than one electron at once (negative U), and there the charge 0 lies 0.48 eV higher.", "At a charge of +1, it has 1 Si at 1.62 Å and 1 Ca at 2.36 Å, where O had 1 Si at 1.59 Å and 1 Ca at 2.27 Å, and lies 0.4 Å off the site. At a charge of −1, it has 3 Ca at 2.27 to 2.30 Å and 3 O at 2.60 to 2.74 Å, where O had 1 Si at 1.59 Å and 1 Ca at 2.27 Å (of which 1 Si is now 2.85 Å away), and lies 1.4 Å off the site.", "At a charge of −1 the defect can capture a hole from the valence-band top, which frees 4.49 eV. The atoms then move, by 6.3 amu^½ Å in mass-weighted distance, and give 2.14 eV to phonons, so the emission peaks at 2.35 eV. Of that relaxation, 0.48 eV is the correction for the cell's size, mostly for the ions' polarisation beyond it. The motion and its forces are only those within the cell. By the forces that set off that motion, the phonons' mean energy is 61 meV, and so the Huang–Rhys factor is 35. That makes the band 0.85 eV wide at half its height in the cold, and 0.93 eV at 300 K. The two states' parabolas cross 0.64 eV up, which is the classical barrier to capture without light. Any error in HSE06's gap passes into these energies. This capture is at the level (0/−1), 4.49 eV above the valence-band top and 2.05 eV below the conduction-band bottom. That isn't among the levels above, since the state at a charge of 0 misses being stable by 0.48 eV where it comes nearest. In that state, with one unpaired electron and 68% of the atoms' spin on one Si and one O, it has 1 Si at 1.94 Å and 3 Ca at 2.39 to 2.52 Å, where O had 1 Si at 1.59 Å and 3 Ca at 2.27 to 2.65 Å, and lies 0.4 Å off the site. Stiff modes rule the phonons' mean energy, so the Huang–Rhys factor is a lower bound. The hole is taken from its band's edge, though by this method it first traps itself in this crystal, by 1.05 eV, which would lower the zero-phonon line by as much. In our tests in GaN, this method's emission peaks were 0.15 to 0.9 eV too low.", "F₂ and O₂ are taken as no richer than at 1000 K and 1 bar, and all else is at 0 K. With the Fermi level less than 3.15 eV above the valence-band top its energy is below zero, so it would form until it had pushed the Fermi level back.", "Only the nearest neighbours are listed, so longer bonds may be left out. HSE06 often makes so wide a gap too narrow, by a few tenths of an eV or, in the widest, by over 2 eV, so levels may lie further from one edge or both than is given, and one just inside the true gap may be missed. The edges' error also passes into the formation energies of charged states, and of those with a shallow or localised carrier.", "The remaining notes are on the crystal's structure and ground state.", "The crystal lies 17 meV per atom above another structure of this formula, a measured one (COD 9005777) in space group P-1."]}, "run_times": {"this_property": ["Our DFT code, r²SCAN single point (30 atoms, 24 k-points): 11 s on 4 vCPUs (AMD EPYC).", "Our DFT code, HSE06 single point with band energies (30 atoms, 15 k-points, bands at 1 k-point): 64 s on 16 vCPUs (AMD EPYC).", "Our DFT code, r²SCAN single point with band energies (30 atoms, 63 k-points, bands at 4 k-points): 11 s on 16 vCPUs (AMD EPYC).", "Our DFT code, r²SCAN DFPT Γ-point phonons, permittivity and Born charges with their ground state (30 atoms, 24 k-points, further k-points of its own for the field's response): 6 s on one H100 GPU.", "pydefect, finite-size charge corrections, 13 runs: 2 to 3 s each on 4 vCPUs (AMD EPYC), summing to 29 s.", "Its runs, timed or not, include those on the perfect crystal, and any on an element, but not those behind its hull of competing phases."]}}